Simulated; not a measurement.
{"formula": "LaYCo4B4", "space_group": "P4/mmm", "property": "Bader charges", "method": {"name": "r²SCAN, with Bader's analysis of the density", "program": "our DFT code", "known_error": "In our tests on over 100 crystals, our DFT code's and VASP's mean charges of an element differed by 0.01 e in the median, and by about 0.3 e at most, in perchlorates, where our DFT code's match a calculation with all the electrons."}, "notes": ["A Bader charge is not an oxidation state: in a salt it's usually smaller, and in an alloy it also counts how the atoms share the space.", "Our own script averages the atoms' charges, and gives any maximum of the density on a bond between two like atoms of a non-metal or metalloid to those atoms.", "Electrons between the atoms, as in an electride, count as an atom's unless the density has a maximum there.", "The remaining notes are on the crystal's structure and ground state.", "r²SCAN puts the magnetic metals Cr, Fe and Co too low in energy beside many of their compounds, so one that has been made can seem unstable, most of all where that element is among its competing phases."], "values": {"mean_charges_e": {"La": 1.52, "Y": 1.78, "Co": -0.19, "B": -0.63}, "mean_basin_volumes_Å3": {"La": 20.4, "Y": 13.9, "Co": 11.4, "B": 11.2}}, "structure": {"cell": {"a": 3.555, "c": 9.864}, "sites": [["La", "1a", 0, 0, 0], ["Y", "1d", 0.5, 0.5, 0.5], ["Co", "4i", 0, 0.5, 0.2632], ["B", "2g", 0, 0, 0.3519], ["B", "2h", 0.5, 0.5, 0.1766]], "relaxed_in": "r²SCAN", "starting_structure": "a guess, made by putting other elements into another crystal's structure, and relaxing or resizing it with learned potentials"}, "ground_state": {"method": "r²SCAN", "program": "our DFT code", "energy_above_hull_meV_per_atom": 1, "magnetic_order": "none"}, "run_times": {"this_property": ["Our DFT code, r²SCAN single point with Bader charges (10 atoms, 726 k-points): 36 s on 4 vCPUs (AMD EPYC)."]}}